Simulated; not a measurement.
{"formula": "Cs3KCd2Sn2", "space_group": "Pm", "property": "orbital make-up of the electronic states", "method": {"name": "r²SCAN, with Löwdin's projections of the states", "program": "our DFT code", "known_error": "In our tests on 61 crystals, our DFT code and VASP agreed within 0.05 eV on a centre and 1 point on a share nine times in ten, but another choice of orbitals often changes a share by 10 to 60% of itself, and typically moves a centre by 0.1 eV, or by 0.3 for an early metal's d and 0.7 for a metal's p."}, "notes": ["Our DFT code projects the states on free atoms' orbitals, made orthogonal by Löwdin's method, and our own script averages over energy, so counts and shares are approximate.", "A shell's centre is the mean energy of the middle 80% of its filled states, over all its element's atoms, and its marks are the means around their 10% and 90% points. Its count includes its share of the bonds, so a formally empty shell has one too.", "In our tests against measurement (in arXiv:1505.05245 and arXiv:2007.11150), r²SCAN put the d states of Zn and Cd 1.6 to 3.2 eV too high.", "Energies are from the valence-band top, and states are counted down to −17 eV. A shell may have gaps between its marks, so its centre is a mean and needn't be a level. Weight in a distant band can pull a mark far out, and the centre too.", "The shares of the highest filled and the lowest empty state are means over any states that are degenerate with them. Those within 0.3 eV can differ, since a flatter band nearby can outweigh that state.", "The empty d shell of Cs isn't projected on, so the other atoms' shares take in part of that weight.", "These states are calculated without spin–orbit coupling, which would split Cs 5p and Sn 5p."], "caution": "Some of these results are doubtful; see the notes after them.", "values": {"filled_shells": {"Cs 5p": {"electrons_per_atom": 6.0, "centre_eV": -10.05, "lower_mark_eV": -10.3, "upper_mark_eV": -9.7}, "K 3p": {"electrons_per_atom": 6.0, "centre_eV": -15.54, "lower_mark_eV": -15.6, "upper_mark_eV": -15.5}, "Cd 4d": {"electrons_per_atom": 10.0, "centre_eV": -8.78, "lower_mark_eV": -9.1, "upper_mark_eV": -8.6}, "Sn 5s": {"electrons_per_atom": 1.7, "centre_eV": -6.19, "lower_mark_eV": -7.8, "upper_mark_eV": -3.2}, "Sn 5p": {"electrons_per_atom": 3.9, "centre_eV": -0.9, "lower_mark_eV": -3.1, "upper_mark_eV": -0.1}}, "shares_within_0.3_eV_of_the_valence_band_top_percent": {"Sn 5p": 79, "Cd 4d": 1, "the rest": 21}, "shares_within_0.3_eV_of_the_conduction_band_bottom_percent": {"Sn 5p": 18, "Sn 5s": 1, "the rest": 81}, "shares_of_the_highest_filled_state_percent": {"Sn 5p": 85, "Cd 4d": 1, "the rest": 14}, "shares_of_the_lowest_empty_state_percent": {"Sn 5p": 25, "the rest": 75}}, "structure": {"cell": {"a": 7.136, "b": 6.863, "c": 7.636, "beta": 106.99}, "sites": [["Cs", "1a", 0, 0, 0], ["Cs", "1a", 0.3536, 0, 0.6774], ["Cs", "1b", 0.081, 0.5, 0.3614], ["K", "1b", 0.7389, 0.5, 0.6881], ["Cd", "2c", 0.5399, 0.2479, 0.1902], ["Sn", "1a", 0.7836, 0, 0.4424], ["Sn", "1b", 0.3221, 0.5, 0.9239]], "relaxed_in": "r²SCAN", "starting_structure": "a calculated one from the Open Quantum Materials Database"}, "ground_state": {"method": "r²SCAN", "program": "our DFT code", "energy_above_hull_meV_per_atom": 9, "magnetic_order": "none"}, "notes_on_the_results": {"notes": ["The highest energy at which Cs 5p holds most of the states is −9.67 eV, and the next band begins 0.25 eV above that. The highest energy at which K 3p holds most of the states is −15.52 eV, and the next band begins 5.10 eV above that.", "The rest of the states lies in shells that aren't named, such as most elements' outer s, or in no orbital, as between the atoms. At the conduction-band bottom it is so large that the named shells are a poor description. Most metals' empty p shells aren't projected on, so their neighbours' counts and shares take in part of that weight.", "The remaining notes are on the crystal's structure and ground state.", "At its size, the gap in r²SCAN is typically 20 to 40% too narrow, by our tests, and can be under half the real one."]}, "run_times": {"this_property": ["Our DFT code, r²SCAN single point with density of states (8 atoms, 100 k-points, 8×8×8 k-mesh for the density of states): 79 s on 16 vCPUs (Intel Xeon)."]}}